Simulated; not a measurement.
{"formula": "MgCdO2", "space_group": "R3m", "property": "point defect", "of": {"defect": "Li on Mg's site"}, "method": {"name": "HSE06 supercell at one k-point, with the atoms held where r²SCAN left them after a search in PBEsol, and corrected for its size", "program": "VASP 6.6.1, with our DFT code for the band gap and the permittivities, and pydefect 0.10.1 for the correction", "known_error": "Only two deep acceptors' levels were checked, which were 0.06 and 0.13 eV deeper than measured; it binds localised holes less deeply than our study in r²SCAN, by up to 2 eV in the widest gaps."}, "notes": ["Charges from +1 to −1 were calculated, in a supercell of 64 atoms whose images lie 9.6 Å apart. There, at one mean-value k-point, away from Γ, VASP relaxed ten defect structures with PBEsol, and then, with r²SCAN, the best at each charge that the defect held. A relaxation stops, often at its first step in the second functional, once it is predicted to gain under 4 meV more in the first or 8 meV in the second, and that gain is counted. One that runs out of steps may have up to 50 meV left. The size correction (after Kumagai and Oba) uses a static permittivity of 7.1 to 8.0 by axis.", "This Li has no valence electron left to give once the defect's charge is −1, so at +1 the further holes are on the host's atoms. Only the nearest neighbours are listed, so longer bonds may be left out.", "The remaining notes are on the crystal's structure and ground state.", "The gap of an oxide of Zn, Cd, In or tetravalent Sn in r²SCAN is often half the real one."], "caution": "Some of these results are doubtful; see the notes after them.", "structure": {"cell": {"a": 3.37, "c": 17.02}, "sites": [["Mg", "3a", 0, 0, 0], ["Cd", "3a", 0, 0, 0.4965], ["O", "3a", 0, 0, 0.3676], ["O", "3a", 0, 0, 0.8858]], "relaxed_in": "r²SCAN", "starting_structure": "a calculated one from the Alexandria database"}, "values": {"host_band_gap_eV": 2.17, "stable_charges": null, "transition_levels": [{"charges": "+1/0", "above_valence_band_eV": null, "below_conduction_band_eV": null}, {"charges": "0/-1", "above_valence_band_eV": null, "below_conduction_band_eV": null}]}, "ground_state": {"method": "r²SCAN", "program": "our DFT code", "energy_above_hull_meV_per_atom": 153, "magnetic_order": "none"}, "notes_on_the_results": {"notes": ["VASP then ran HSE06 on three of the defect's structures and on the perfect cell, with the atoms held. Those are the states that were stable in r²SCAN or might become so, and the hybrid hasn't tested any other charge. The valence-band top is the perfect cell's highest level, moved by r²SCAN's step from its k-point to the true top, and the gap of 2.2 eV is HSE06's by our DFT code.", "As the Fermi level rises through the gap, the defect's charge seems to go from +1 to 0, then −1. (+1/0) isn't settled: at a charge of 0, the study in r²SCAN, with self-interaction taken out, traps its hole, and the hybrid binds it less than that study does, and by under 0.6 eV if at all, on a structure from that study. The charge of +1 may not be stable at all, since the state at a charge of 0 may lie lower. (0/−1) isn't settled: at a charge of 0, the study in r²SCAN, with self-interaction taken out, traps its hole, and the hybrid binds it less than that study does, and by under 0.6 eV if at all, on a structure from that study. Whatever that state's energy, the charges +1 and −1 cross 0.32 eV above the valence-band top and 1.85 eV below the conduction-band bottom, so the acceptor level is at least that deep.", "Counting from the valence-band top, the study from r²SCAN's energies, in the same gap, has (0/−1) at 0.78 eV. That study's energy at a charge of 0 isn't plain r²SCAN's, whose self-interaction tends to spread a carrier. The trapped hole's energy is taken from its orbital, as calculated in the same structure without that carrier.", "At a charge of −1, it has 4 O at 1.92 to 2.15 Å, where Mg had 4 O at 1.94 to 2.03 Å. At a charge of +1, it has 3 O at 1.86 to 1.92 Å, where Mg had 4 O at 1.94 to 2.03 Å (of which 1 O is now 2.56 Å away), and lies 0.6 Å off the site, and one O atom has moved 1.5 Å off its site, and two O have formed a bond of 1.53 Å.", "At a charge of +1, HSE06 leaves a force of 0.9 eV/Å, net of any in the perfect cell, on an atom, so that state might gain up to some tenths of an eV by relaxing. With self-interaction taken out, the study in r²SCAN traps a hole 0.78 eV from the valence-band top, at a charge of 0. Methods can differ by half an eV or more on such a carrier, even on one structure.", "These further numbers aren't settled. A state at a charge of 0 isn't counted, since a carrier is bound less than in r²SCAN with its self-interaction taken out. If it is counted, then by HSE06's own states, at +1, 0 and −1, (+1/0) lies 0.24 eV above the valence-band top, and (0/−1) lies 0.41 eV above the valence-band top.", "No starting structure put a second hole into the first one's distortion, so a state with two may lie lower than any here, which would deepen its level or add one.", "The remaining notes are on the crystal's structure and ground state.", "Another structure of this formula, one from OQMD in space group R-3m, lies 95 meV per atom below the crystal."]}, "run_times": {"this_property": ["Our DFT code, r²SCAN single point (4 atoms, 196 k-points): 5 s on 4 vCPUs (Intel Xeon).", "Our DFT code, HSE06 single point (4 atoms, 256 k-points): 11 s on 16 vCPUs (Intel Xeon).", "Our DFT code, r²SCAN single point with band energies (4 atoms, 432 k-points, bands at 4 k-points): 5 s on 4 vCPUs (Intel Xeon).", "Our DFT code, r²SCAN DFPT Γ-point phonons, permittivity and Born charges with their ground state (4 atoms, 500 k-points, further k-points of its own for the field's response): 18 s on 16 vCPUs (Intel Xeon).", "pydefect, finite-size charge corrections, 17 runs: 1 to 5 s each on 4 vCPUs, summing to 51 s.", "Its runs, timed or not, include those on the perfect crystal, and the semilocal search for the defect's structures."]}}